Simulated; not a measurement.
{"formula": "CuSCN", "space_group": "R3m", "property": "point defect", "of": {"defect": "F on S's site"}, "method": {"name": "DD-RSH-CAM supercell at one k-point, with the atoms held where r²SCAN left them after a search in PBEsol, and corrected for its size", "program": "VASP 6.6.1, with our DFT code for the band gap and the permittivities, and pydefect 0.10.1 for the correction", "known_error": "Seventeen donors' levels were 0.19 eV from measured ones on average, but the six deeper than 0.1 eV were 0.4 off and the worst 1.7."}, "notes": ["Charges from +1 to −1 were calculated, in a supercell of 48 atoms whose images lie 9.6 Å apart. There, at one mean-value k-point, away from Γ, VASP relaxed ten defect structures with PBEsol, and then, with r²SCAN, the best at each charge that the defect held. A relaxation stops, often at its first step in the second functional, once it is predicted to gain under 4 meV more in the first or 8 meV in the second, and that gain is counted. One that runs out of steps may have up to 50 meV left. The size correction (after Kumagai and Oba) uses a static permittivity of 4.8 to 6.4 by axis.", "Only the nearest neighbours are listed, so longer bonds may be left out.", "The remaining notes are on the crystal's structure and ground state.", "r²SCAN puts Cu's and Ag's filled d levels too high, so such a compound's gap is typically 0.6 to 1.1 eV too narrow, and can close."], "caution": "Some of these results are doubtful; see the notes after them.", "values": {"host_band_gap_eV": 4.69, "stable_charges": [0, -1], "further_charges_may_be_stable": true, "transition_levels": [{"charges": "0/-1", "above_valence_band_eV": 2.77, "below_conduction_band_eV": 1.93}]}, "structure": {"cell": {"a": 3.788, "c": 16.377}, "sites": [["Cu", "3a", 0, 0, 0], ["C", "3a", 0, 0, 0.1862], ["N", "3a", 0, 0, 0.115], ["S", "3a", 0, 0, 0.2876]], "relaxed_in": "r²SCAN", "starting_structure": "a calculated one from the Materials Project"}, "ground_state": {"method": "r²SCAN", "program": "our DFT code", "energy_above_hull_meV_per_atom": 286, "magnetic_order": "none"}, "notes_on_the_results": {"notes": ["VASP then ran DD-RSH-CAM on four of the defect's structures and on the perfect cell, with the atoms held. Those are the states that were stable in r²SCAN or might become so, and the hybrid hasn't tested any other charge. The valence-band top is the perfect cell's highest level, moved by r²SCAN's step from its k-point to the true top, and the gap of 4.7 eV is DD-RSH-CAM's by our DFT code. DD-RSH-CAM's share of exact exchange falls from 100% at short range to 22% at long range, which is the inverse of the crystal's electronic permittivity, and is half way between at 0.4 Å. In our tests DD-RSH-CAM gives Cu₂O its measured gap, but makes those of CuCl, CuBr and CuI 0.5 to 0.8 eV too wide.", "As the Fermi level rises through the gap, the defect's charge goes from 0 to −1. (0/−1) lies 2.77 eV above the valence-band top and 1.93 eV below the conduction-band bottom. No positive state was found to be stable in the gap (but no starting structure put a second hole into the first one's distortion).", "Counting from the valence-band top, the study from r²SCAN's energies, in HSE06's gap of 3.4 eV, has (0/−1) at 1.05 eV. That puts (0/−1) 2.37 eV below HSE06's conduction-band bottom. That study's energy at a charge of 0 isn't plain r²SCAN's, whose self-interaction tends to spread a carrier. The trapped hole's energy is taken from its orbital, as calculated in the same structure without that carrier.", "At a charge of 0, with one unpaired electron and 85% of the atoms' spin on one Cu, it has 3 Cu at 1.92 to 2.20 Å, where S had 1 C at 1.66 Å and 3 Cu at 2.31 Å (of which 1 C is now 2.70 Å away), and lies 0.8 Å off the site, and one Cu atom has moved 1.0 Å towards the defect's site. At a charge of −1, it has 3 Cu at 2.02 to 2.29 Å, where S had 1 C at 1.66 Å and 3 Cu at 2.31 Å (of which 1 C is now 2.82 Å away), and lies 1.2 Å off the site, and one Cu atom has moved 1.0 Å towards the defect's site.", "At a charge of 0, DD-RSH-CAM leaves a force of 1.3 eV/Å, net of any in the perfect cell, on an atom, so that state might gain up to some tenths of an eV by relaxing. With self-interaction taken out, the study in r²SCAN traps a hole 1.05 eV from the valence-band top, at a charge of 0. Methods can differ by half an eV or more on such a carrier, even on one structure."]}, "run_times": {"this_property": ["Our DFT code, r²SCAN DFPT permittivity and Born charges with their ground state (4 atoms, 196 k-points, further k-points of its own for the field's response): 30 s on 4 vCPUs (Intel Xeon Platinum 8375C).", "Our DFT code, RPA@r²SCAN dielectric matrix at one q-point with its ground state (4 atoms, 2×2×2 k-mesh, 609 empty bands, 150 eV screening cutoff): 11 s on 4 vCPUs (Intel Xeon).", "Our DFT code, DD-RSH-CAM single point (4 atoms, 196 k-points): 23 s on 16 vCPUs (Intel Xeon).", "Our DFT code, DD-RSH-CAM's screened stand-in single point with band energies (4 atoms, 196 k-points, bands at 1 k-point): 14 s on 16 vCPUs (AMD EPYC).", "Our DFT code, r²SCAN single point (4 atoms, 196 k-points): 5 s on 4 vCPUs (Intel Xeon Platinum 8259CL).", "Our DFT code, HSE06 single point with band energies (4 atoms, 196 k-points, bands at 1 k-point): 9 s on 16 vCPUs (AMD EPYC).", "Our DFT code, r²SCAN single point with band energies (4 atoms, 320 k-points, bands at 4 k-points): 3 s on 4 vCPUs (Intel Xeon 6975P-C).", "Our DFT code, r²SCAN DFPT Γ-point phonons, permittivity and Born charges with their ground state (4 atoms, 196 k-points, further k-points of its own for the field's response): 38 s on 4 vCPUs (Intel Xeon Platinum 8259CL).", "pydefect, finite-size charge corrections, 15 runs: 2 to 4 s each on 4 vCPUs, summing to 37 s.", "Its runs, timed or not, include those on the perfect crystal, and the semilocal search for the defect's structures."]}}